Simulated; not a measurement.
{"formula": "Li3Ta3TeO12", "space_group": "P1", "property": "electric field gradients and quadrupole couplings", "method": {"name": "r²SCAN", "program": "dft", "known_error": "In our tests on 74 crystals, 83 quadrupole couplings of various elements lay typically 10% from the measured ones, and within 25% four times in five, though small ones can be far off."}, "notes": ["The gradients are for atoms at rest. Vzz is the tensor's principal value of largest size. A coupling is the size of eQVzz/h, for the isotope's tabulated quadrupole moment Q (Stone, IAEA, INDC(NDS)-0833, 2021). A site's number counts its element's sites in the structure's order.", "Spin–orbit coupling is left out, which can move the gradients at and beside Ta and Te. In our tests it moved some heavy elements' by next to nothing, and Bi's in Bi₂Se₃ by over half.", "The remaining notes are on the crystal's structure and ground state.", "In a wide-gap oxide of Ti, V, Nb, Ta, Mo or W, the gap in r²SCAN is typically 0 to 15% below the measured edge of absorption, by our tests."], "caution": "Some of these results are doubtful; see the notes after them.", "values": {"sites": {"Li1": {"Vzz_1e21_V_per_m2": 0.094, "asymmetry": 0.3, "Vzz_axis": "at 68° to its shortest bond (to O)", "isotope": "7Li", "quadrupole_coupling_size_MHz": 0.091, "highest_NQR_line_MHz": 0.046}, "Li2": {"Vzz_1e21_V_per_m2": 0.1, "asymmetry": 0.29, "Vzz_axis": "at 73° to its shortest bond (to O)", "isotope": "7Li", "quadrupole_coupling_size_MHz": 0.097, "highest_NQR_line_MHz": 0.049}, "Li3": {"Vzz_1e21_V_per_m2": 0.082, "asymmetry": 0.3, "Vzz_axis": "at 74° to its shortest bond (to O)", "isotope": "7Li", "quadrupole_coupling_size_MHz": 0.079, "highest_NQR_line_MHz": 0.04}, "Ta1": {"Vzz_1e21_V_per_m2": -26.2, "asymmetry": 0.35, "isotope": "181Ta", "quadrupole_coupling_size_MHz": 2010, "highest_NQR_line_MHz": 425}, "Ta2": {"Vzz_1e21_V_per_m2": 6.81, "asymmetry": 0.74, "isotope": "181Ta", "quadrupole_coupling_size_MHz": 522, "highest_NQR_line_MHz": 105}, "Ta3": {"Vzz_1e21_V_per_m2": 26.7, "asymmetry": 0.15, "isotope": "181Ta", "quadrupole_coupling_size_MHz": 2049, "highest_NQR_line_MHz": 438}, "Te": {"Vzz_1e21_V_per_m2": 1.91, "asymmetry": 0.68}, "O1": {"Vzz_1e21_V_per_m2": -1.28, "asymmetry": 0.97, "isotope": "17O", "quadrupole_coupling_size_MHz": 0.792, "highest_NQR_line_MHz": 0.211}, "O2": {"Vzz_1e21_V_per_m2": 1.78, "asymmetry": 0.18, "isotope": "17O", "quadrupole_coupling_size_MHz": 1.1, "highest_NQR_line_MHz": 0.329}, "O3": {"Vzz_1e21_V_per_m2": 12.3, "asymmetry": 0.13, "isotope": "17O", "quadrupole_coupling_size_MHz": 7.62, "highest_NQR_line_MHz": 2.28}, "O4": {"Vzz_1e21_V_per_m2": 2.36, "asymmetry": 0.62, "isotope": "17O", "quadrupole_coupling_size_MHz": 1.46, "highest_NQR_line_MHz": 0.412}, "O5": {"Vzz_1e21_V_per_m2": 11.5, "asymmetry": 0.22, "isotope": "17O", "quadrupole_coupling_size_MHz": 7.13, "highest_NQR_line_MHz": 2.12}, "O6": {"Vzz_1e21_V_per_m2": 11.1, "asymmetry": 0.28, "isotope": "17O", "quadrupole_coupling_size_MHz": 6.85, "highest_NQR_line_MHz": 2.02}, "O7": {"Vzz_1e21_V_per_m2": 12.8, "asymmetry": 0.19, "isotope": "17O", "quadrupole_coupling_size_MHz": 7.91, "highest_NQR_line_MHz": 2.36}, "O8": {"Vzz_1e21_V_per_m2": 1.85, "asymmetry": 0.68, "isotope": "17O", "quadrupole_coupling_size_MHz": 1.14, "highest_NQR_line_MHz": 0.319}, "O9": {"Vzz_1e21_V_per_m2": 12.5, "asymmetry": 0.08, "isotope": "17O", "quadrupole_coupling_size_MHz": 7.71, "highest_NQR_line_MHz": 2.31}, "O10": {"Vzz_1e21_V_per_m2": 10.5, "asymmetry": 0.21, "isotope": "17O", "quadrupole_coupling_size_MHz": 6.49, "highest_NQR_line_MHz": 1.93}, "O11": {"Vzz_1e21_V_per_m2": -2.21, "asymmetry": 0.55, "isotope": "17O", "quadrupole_coupling_size_MHz": 1.37, "highest_NQR_line_MHz": 0.391}, "O12": {"Vzz_1e21_V_per_m2": -2.0, "asymmetry": 0.82, "isotope": "17O", "quadrupole_coupling_size_MHz": 1.24, "highest_NQR_line_MHz": 0.337}}}, "structure": {"cell": {"a": 5.121, "b": 5.429, "c": 7.479, "alpha": 85.71, "beta": 89.87, "gamma": 89.92}, "sites": [["Li", "1a", 0, 0, 0], ["Li", "1a", 0.0097, 0.0105, 0.4968], ["Li", "1a", 0.5126, 0.5156, 0.4901], ["Ta", "1a", 0.0032, 0.5805, 0.7838], ["Ta", "1a", 0.0068, 0.5768, 0.2798], ["Ta", "1a", 0.5064, 0.0806, 0.2752], ["Te", "1a", 0.5084, 0.0895, 0.7823], ["O", "1a", 0.1081, 0.6089, 0.0353], ["O", "1a", 0.2023, 0.2853, 0.3536], ["O", "1a", 0.2045, 0.9081, 0.7276], ["O", "1a", 0.3136, 0.7897, 0.3561], ["O", "1a", 0.3232, 0.3966, 0.7243], ["O", "1a", 0.3799, 0.0934, 0.0276], ["O", "1a", 0.6344, 0.1084, 0.5424], ["O", "1a", 0.6897, 0.4055, 0.2498], ["O", "1a", 0.7131, 0.8069, 0.8509], ["O", "1a", 0.8099, 0.2791, 0.8529], ["O", "1a", 0.8283, 0.9168, 0.2357], ["O", "1a", 0.8862, 0.6143, 0.5409]], "relaxed_in": "r²SCAN", "starting_structure": "a guess, made by putting other elements into another crystal's structure, and relaxing or resizing it with learned potentials"}, "ground_state": {"method": "r²SCAN", "program": "dft", "energy_above_hull_meV_per_atom": 1, "magnetic_order": "none"}, "notes_on_the_results": {"notes": ["Where the asymmetry is near 1, Vzz's sign and axis say little."]}, "run_times": {"this_property": ["r²SCAN single point with electric field gradients (19 atoms, 192 k-points): 15 s on 16 vCPUs (Intel Xeon)."]}}